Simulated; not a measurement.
{"formula": "Al4CO4", "space_group": "Cmc2_1", "property": "a calculation that gave no result", "of": {"calculation": "a search for hops in a learned potential", "settings": {"ion": "Al", "by": "interstitial"}}, "method": {"name": "a search for hops in a learned potential, for the crystal as relaxed in r²SCAN", "program": "UPET 0.3.1, and the DFT code"}, "notes": ["The remaining notes are on the crystal's structure and ground state.", "The gap in r²SCAN is typically 20 to 30% too narrow, by our tests."], "structure": {"cell": {"a": 5.737, "b": 8.538, "c": 9.095}, "sites": [["Al", "4a", 0, 0.0619, 0], ["Al", "4a", 0, 0.3986, 0.0804], ["Al", "8b", 0.2288, 0.3359, 0.7904], ["C", "4a", 0, 0.1952, 0.1747], ["O", "4a", 0, 0.1952, 0.8448], ["O", "4a", 0, 0.4419, 0.7008], ["O", "8b", 0.2449, 0.0652, 0.4661]], "relaxed_in": "r²SCAN", "starting_structure": "a measured one from the Crystallography Open Database"}, "ground_state": {"method": "r²SCAN", "program": "dft", "energy_above_hull_meV_per_atom": 0, "magnetic_order": "none"}, "notes_on_the_results": {"notes": ["No barrier is given for interstitial Al, since the search in the learned potential failed to reach the saddle of a hop that may decide the barrier, and a second search, in PET-OMat, gave no sound path either. So DFT had no sound path to calculate. The search ran in the learned potential PET-MAD, in a supercell of 54 atoms that repeats every 8.5 Å, with the crystal's lattice held. The interstitial and its saddles were then relaxed again in a cell of 324 atoms (17.2 Å), whose energies are given. The potential has no notion of charge. The interstitial can rest in several forms. Form A is at (0.50, 0.18, 0.01), with 1 O at 2.00 Å, 2 more O at 2.56 Å and 7 Al at 2.65 to 3.05 Å. Form B, which is 0.06 eV lower, is at (0.50, 0.13, 0.93), with 3 O at 2.16 to 2.47 Å, 1 more O at 2.59 Å and 1 C at 2.89 Å. Form C, which is 1.21 eV higher, is a pair of Al atoms 2.53 Å apart that share one Al1 site. Form D, which is 1.38 eV higher, is at (0.00, 0.09, 0.70), with 1 O at 1.87 Å and 1 C at 2.41 Å. Energies are counted from the interstitial's lowest form. The interstitial's lowest hops are one from form B to form A, of 0.80 Å, with its saddle at 0.07 eV; one from form A to form C, in which 3 atoms move together, by 2.84, 2.47 and 1.43 Å, at 1.45 eV (2.79 in the smaller cell); one from form A to form D, in which 2 atoms move together, by 2.85 and 2.57 Å, at 1.51 eV (1.95 in the smaller cell); one from form A to form D, of 2.63 Å, at 1.53 eV; one from form B to form D, in which 2 atoms move together, by 2.70 and 2.57 Å, at 1.53 eV. Of 40 candidate hops, 15 were followed to a saddle. As the potential relaxes them, without DFT, the hops that it followed to a saddle cross the crystal along a at 1.51 eV, which fails a check and may be far off. That figure doesn't count as a value. Halfway along, and roughly relaxed by the potential in the smaller cell, 2 hops whose saddles weren't reached lie at 1.10 eV (though its saddle is probably over 1.15) and 1.20 eV. The search broke down there, so that is no result. Every barrier, place, length and energy here, but the perfect crystal's, comes from structures that the learned potential relaxed and DFT didn't. Fixed settings of the search for hops, unless a run says otherwise: BFGS relaxes the defect's forms to 0.015 eV/Å or for 150 steps, whichever comes first. A band starts with 5 to 9 images between its ends, and has springs of 1 eV/Å² and the improved tangent. FIRE moves it to 0.3 eV/Å or for 25 steps, and then, with its top image climbing and looser limits for the others, to 0.04 eV/Å or for 80 steps. A band that passes a resting place is split there. A top image that hasn't settled is then moved on its own, by BFGS. A hop is given up if its ends relax to other places, if over 0.12 eV/Å is left on its top image, or if an atom jumps over 2.2 Å between images. In a larger cell BFGS relaxes each form and saddle to 0.01 eV/Å or for 110 steps, with a saddle kept from moving along its band. Any band still running 120 minutes into the search is stopped, and so is any relaxation at 180 minutes. Within one search, any second potential only recalculates the energies, with no atom moved, and its figures aren't given here.", "In hindsight, the atoms don't move in step in the hops whose moves are 2.84, 2.47 and 1.43 Å; and 2.70 and 2.57 Å, though they're said to move together. At the top of each path, at least one of them has under a third of the fastest one's pace, for the length of its move."]}, "run_times": {"this_calculation": ["The learned potential PET-MAD, relaxations and nudged elastic bands for an interstitial's hops (55 atoms, at least 15 paths, minima and saddles relaxed again with 325 atoms): 90 min on 16 vCPUs (Intel Xeon).", "The learned potential PET-OMat, relaxations and nudged elastic bands for an interstitial's hops (55 atoms, at least 22 paths, minima and saddles relaxed again with 325 atoms): 89 min on 16 vCPUs (AMD EPYC).", "Together these used 48 vCPU-hours."]}}